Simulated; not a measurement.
{"formula": "Sc2Pt3Sn", "space_group": "P-3m1", "property": "Mössbauer parameters", "of": {"nucleus": "119Sn"}, "method": {"name": "r²SCAN", "program": "dft", "known_error": "In our tests its isomer shifts missed 27 measured ones by 0.12 mm/s on average, and its splittings were typically a quarter off, and too large for tin(II)."}, "notes": ["The parameters are for atoms at rest. Velocities are for the γ ray of 23.87 keV. The splitting has the sign of eQVzz, for the excited level's tabulated quadrupole moment Q of −132 mb (Stone, IAEA, INDC(NDS)-0833, 2021).", "The isomer shift is against CaSnO₃ or SnO₂, from the density at the nucleus by a straight line that is fitted to the measured shifts of 27 sites. How well it ranks similar crystals hasn't been tested.", "Spin–orbit coupling is left out, which can move the gradients at and beside Pt and Sn. In our tests it moved some heavy elements' by next to nothing, and Bi's in Bi₂Se₃ by over half."], "values": {"sites": {"Sn": {"isomer_shift_mm_per_s": 1.53, "quadrupole_splitting_mm_per_s": 0.05, "Vzz_1e21_V_per_m2": -0.61, "asymmetry": 0, "Vzz_axis": "along c (towards a neighbouring Pt)"}}}, "structure": {"cell": {"a": 4.625, "c": 11.538}, "sites": [["Sc", "1a", 0, 0, 0], ["Sc", "1b", 0, 0, 0.5], ["Sc", "2d", "1/3", "2/3", 0.1713], ["Pt", "2c", 0, 0, 0.2418], ["Pt", "2d", "1/3", "2/3", 0.4286], ["Pt", "2d", "1/3", "2/3", 0.9302], ["Sn", "2d", "1/3", "2/3", 0.6699]], "relaxed_in": "r²SCAN", "starting_structure": "a calculated one from the Alexandria database"}, "ground_state": {"method": "r²SCAN", "program": "dft", "energy_above_hull_meV_per_atom": 91, "magnetic_order": "none"}, "notes_on_the_results": {"notes": ["By Löwdin's projections, Sn's valence shell holds 1.44 s and 3.01 p electrons, of which the p orbital along the axis of Vzz holds 1.00 electrons, and the two across it 1.00 each on average. These counts move charge from anions to cations, so they compare only between sites with like neighbours, and to about 0.03 electron. In our tests an imbalance of under 0.2 electron followed the gradient poorly. In a few test crystals an s electron was worth about +3.6 mm/s of shift, and a p electron −0.4."]}, "run_times": {"this_property": ["r²SCAN single point with electric field gradients (12 atoms, 1,125 k-points): 12 s on 16 vCPUs (AMD EPYC).", "r²SCAN single point with electric field gradients (12 atoms, 540 k-points): 49 s on 4 vCPUs (Intel Xeon).", "r²SCAN single point (12 atoms, 540 k-points): 23 s on 4 vCPUs (AMD EPYC).", "Together these used 8.0 vCPU-minutes."]}}